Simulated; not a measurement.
{"formula": "Sc2Ge3", "space_group": "Immm", "property": "phonon spectrum", "method": {"name": "harmonic phonons by finite displacements in r²SCAN", "program": "Our DFT code for the forces and phonopy 4.13 for the interpolation, with our own scripts for the force constants and sums", "known_error": "In our tests of r²SCAN, 11 of 136 crystals with a measured structure had an imaginary mode, and in 7 crystals whose lowest mode was at 20i to 73i cm⁻¹, VASP's lay within 9 cm⁻¹ of it."}, "notes": ["The force constants are from frozen waves at 12 distinct wavevectors, on a superlattice that is at least 14 Å across.", "The electrons are smeared by 0.15 eV, which weakens any anomaly that comes from the Fermi surface.", "The zone's boundary is listed only where a wave doubles the cell.", "In a metal an imaginary mode can depend on the functional: in our test on a compound without moments, one of about 70i cm⁻¹ in r²SCAN was a real 75 in PBEsol.", "The k-points can move a metal's low modes far: in our tests a denser mesh raised one by half in one metal, and made a large imaginary one real in another.", "The dispersion's lines are in the reciprocal axes of the conventional cell, and run from Γ up to the wave that doubles the primitive cell. A point with * is interpolated, which is least sure for the lowest branches, and can make a real mode imaginary.", "A negative frequency is an imaginary one.", "Wavevectors q are in the reciprocal axes of the conventional cell."], "caution": "Some of these results are doubtful; see the notes after them.", "structure": {"cell": {"a": 3.837, "b": 6.293, "c": 7.821}, "sites": [["Sc", "4i", 0, 0, 0.273], ["Ge", "2b", 0, 0.5, 0.5], ["Ge", "4g", 0, 0.3018, 0]], "relaxed_in": "r²SCAN", "starting_structure": "a calculated one from the Alexandria database"}, "values": {"has_imaginary_modes": true, "most_imaginary_frequency_cm-1": -42, "most_imaginary_at": "q = (1/2, 0, 1/2)", "highest_frequency_cm-1": 276, "optical_frequencies_at_gamma_cm-1": [96, 113, 130, 153, 167, 183, 185, 188, 202, 208, 272, 276], "frequencies_at_zone_boundary_cm-1": {"q = (1/2, 0, 1/2)": [-42, 120, 122, 128, 132, 154, 156, 159, 184, 189, 193, 206, 229, 255, 265], "q = (1/2, 1/2, 0)": [-28, 103, 118, 121, 127, 140, 143, 156, 161, 180, 218, 228, 230, 232, 258], "q = (0, 0, 1)": [56, 105, 110, 126, 131, 136, 143, 155, 168, 176, 204, 228, 230, 230, 247], "q = (0, 1/2, 1/2)": [81, 84, 93, 115, 118, 129, 150, 160, 168, 189, 199, 212, 221, 240, 258]}, "dispersion_cm-1": {"(ζ, 0, 0)": {"ζ = 0": [0, 0, 0, 96, 113, 130, 153, 167, 183, 185, 188, 202, 208, 272, 276], "ζ = 1/4*": [46, 76, 86, 105, 121, 136, 151, 162, 169, 193, 196, 204, 207, 264, 271], "ζ = 1/2": [-40, 116, 116, 137, 139, 139, 161, 173, 183, 188, 195, 203, 226, 246, 268], "ζ = 7/12*": [-41, 115, 120, 131, 144, 146, 161, 171, 172, 192, 202, 204, 230, 243, 265], "ζ = 3/4*": [16, 120, 120, 127, 140, 147, 150, 153, 156, 199, 201, 216, 234, 237, 255], "ζ = 1": [56, 105, 110, 126, 131, 136, 143, 155, 168, 176, 204, 228, 230, 230, 247]}, "(0, ζ, 0)": {"ζ = 0": [0, 0, 0, 96, 113, 130, 153, 167, 183, 185, 188, 202, 208, 272, 276], "ζ = 1/4*": [35, 40, 66, 106, 114, 128, 150, 163, 182, 183, 197, 203, 210, 262, 271], "ζ = 1/2": [69, 74, 101, 122, 123, 127, 143, 162, 174, 177, 199, 215, 219, 246, 257], "ζ = 3/4*": [79, 97, 99, 118, 134, 139, 145, 154, 176, 183, 183, 227, 235, 238, 240], "ζ = 1": [56, 105, 110, 126, 131, 136, 143, 155, 168, 176, 204, 228, 230, 230, 247]}, "(0, 0, ζ)": {"ζ = 0": [0, 0, 0, 96, 113, 130, 153, 167, 183, 185, 188, 202, 208, 272, 276], "ζ = 1/4*": [27, 38, 59, 98, 119, 131, 145, 164, 164, 194, 201, 204, 205, 267, 272], "ζ = 1/2": [46, 72, 108, 112, 131, 131, 133, 145, 158, 196, 203, 207, 216, 256, 263], "ζ = 3/4*": [54, 99, 113, 125, 131, 131, 147, 151, 153, 183, 206, 213, 227, 245, 251], "ζ = 1": [56, 105, 110, 126, 131, 136, 143, 155, 168, 176, 204, 228, 230, 230, 247]}}, "density_of_states": {"bin_width_cm-1": 20, "percent_of_modes": [0, 1, 2, 2, 5, 9, 16, 13, 11, 7, 11, 7, 9, 4], "percent_imaginary": 1.8}, "mean_frequency_cm-1": null, "zero_point_energy_meV_per_atom": null, "vibrational_entropy_J_per_K_mol_atoms": null, "isochoric_heat_capacity_J_per_K_mol_atoms": null}, "ground_state": {"method": "r²SCAN", "program": "our DFT code", "energy_above_hull_meV_per_atom": 54, "magnetic_order": "none"}, "notes_on_the_results": {"notes": ["The imaginary modes weren't calculated again with more k-points, although too few can make one where the bands are steep.", "There are imaginary modes at 3 of the 12 wavevectors that were calculated. The lowest calculated mode is 42i cm⁻¹ at q = (1/2, 0, 1/2). It has 95% of its kinetic energy on Ge. Ge moves furthest. So the crystal, as calculated, would distort at 0 K, unless zero-point motion prevents it. Heat can make such a structure stable, which harmonic phonons can't show.", "The sums over the modes don't count as values, since they need every mode to be real. With every imaginary mode, which is 1.8% of all, taken as a real one of the same size, the sums over the zone give a mean frequency of 162 cm⁻¹, a zero-point energy of 30.1 meV per atom, and at 298 K an entropy of 34.2 and a heat capacity of 23.6 J/(K·mol of atoms)."]}, "run_times": {"this_property": ["Our DFT code, r²SCAN single point, 55 runs: from 13 s (5 atoms, 1,024 k-points) to 4.5 min (20 atoms, 256 k-points) on 16 vCPUs, summing to 75 min.", "phonopy, phonon spectrum and thermal properties from given force constants (5 atoms): 2 s on 4 vCPUs (AMD EPYC).", "phonopy, phonon density of states from given force constants (5 atoms): 2 s on 4 vCPUs (AMD EPYC).", "phonopy, phonon dispersion from given force constants (5 atoms): 2 s on 4 vCPUs (AMD EPYC).", "Together these used 20 vCPU-hours."]}}